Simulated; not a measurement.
{"material": "amorphous SiO₂/largely crystalline HfO₂ with an oxide layer of 75% Sc and 25% Bi", "family": "dipole layers between amorphous silica and largely crystalline hafnia", "design": {"dopant": "Bi", "codopant": "Sc", "share": 75}, "added_cations_1e14_per_cm2": {"Bi": 1.81, "Sc": 5.44}, "method": "Learned potentials made this structure. NEP89 quenched the two films, and PET-MAD relaxed them, and then, with every mass set to 25 u, melted the middle of the stack at 5000 K, held it at 3200 K for 4.5 ps, cooled it to 1400 K in 9 ps and then to 100 K, and relaxed it. r²SCAN at 500 eV (PAW, Γ point, dipole correction) then relaxed it for up to 12 steps, towards 0.12 eV/Å. Atoms tagged 0 stayed where the potentials put them, and those tagged 2 moved as one body. The undoped stacks' and crystalline oxides' values were calculated beforehand in the DFT code, with the same PAW files. A threshold shift is the vacuum step of a blank, which is the same stack with a layer of HfO₂, less this stack's.", "check_against_measurements": "This method missed its check: for six elements, differences between mean shifts were 0.32 V off, where 0.25 was allowed and predicting no change gives 0.44. That supports a large change's direction, and not its size. The other quantities are unchecked. No measured shift was compared for Bi. Measured with Sc alone, in other stacks: −0.05 V for a whole film of its oxide, with fixed charge taken out (Adachi et al., ECS Transactions 11(4), 157, 2007).", "limits": "There is no silicon channel, gate metal or fixed charge, and the layer was put at the interface by hand. The potentials have no explicit long-range electrostatics. PET-MAD's energies favour large dipoles more than r²SCAN's do, so it probably exaggerates differences between layers. The slab's free faces can set its gap. The melt's height is fixed by an assumed volume for each oxide, which the added thickness mostly repeats.", "note": "This is one small glass. Its step scatters from glass to glass by 0.6 to 1.2 V, depending on the layer, so only the mean of many is a prediction. A state's shares are as the DFT code divides it among the atoms, and another division would give other shares.", "zero_of_the_shifts": "The blank only adds HfO₂ to HfO₂, which should shift nothing, yet its vacuum step lies 0.26 ± 0.05 V from that of the stack with no layer, for an unknown cause. So the zero of these shifts is unsure by about that much, and those from the blank were mostly more negative than the measured ones.", "threshold_shift_of_all_cells_V": {"mean": -0.292, "standard_error": 0.066, "cells": 126, "mean_from_the_stack_with_no_layer": -0.022}, "r2SCAN": {"vacuum_step_hafnia_less_silica_eV": -1.828, "slab_gap_eV": 3.623, "highest_filled_state_shares": {"Si": 0.01, "O": 0.76, "Hf": 0.02, "Sc": 0.04, "Bi": 0.17}, "lowest_empty_state_shares": {"Si": 0.01, "O": 0.43, "Hf": 0.08, "Sc": 0.08, "Bi": 0.39}, "threshold_shift_V": -0.084, "largest_force_left_eV_per_angstrom": 0.112, "dopants": {"Bi": {"effective_coordination_number": 3.55, "oxygen_bond_angstrom": 2.2, "share_of_its_oxygens_on_Si": 0.38, "share_of_its_oxygens_on_Hf": 0.25}, "Sc": {"effective_coordination_number": 4.56, "oxygen_bond_angstrom": 2.054, "share_of_its_oxygens_on_Si": 0.41, "share_of_its_oxygens_on_Hf": 0.45}}, "Si_O_Si_bridges": 43, "oxygens_on_one_Si": 10, "O_O_bonds": 0}, "structure_from_the_learned_potentials": {"cell_angstrom": [10.5, 10.5, 29.0], "elements": "Si Si O O O O Si Si O Si Si Si O O Si O O O O O Si Si Si O Si Si O O Si Si O Si O O O O O Si Si O O O O O O O O O O O Si O Si O O O Si O O O Si O O O O O O O O Si Si O O O O O O O O Hf Hf O Hf Hf O O Hf O O Hf Hf O O O Hf O O O O O O O Hf O O Hf Hf Hf Hf O O Hf Hf O O O Hf Hf O O O O O O Hf O O Hf Hf O O O O Hf O O Hf O O O Hf O Hf O Sc Sc O O O O Bi O Bi O Sc O O O O O Sc Sc O Sc", "tags": "01010001011101111101010101100000111011110001101110110101101000011001101012222211222222211221121212121111111222211221222111212212121221111122111111111111111111111111", "positions_angstrom": [[0.085, 1.847, 6.312], [0.985, 8.062, 9.29], [5.733, 1.923, 8.975], [0.343, 1.956, 12.156], [9.48, 2.924, 5.681], [9.494, 8.159, 6.252], [8.336, 3.964, 6.308], [1.913, 8.737, 12.1], [6.788, 7.422, 6.023], [3.174, 3.709, 11.439], [6.918, 2.208, 10.066], [0.503, 0.572, 12.983], [6.843, 3.628, 5.734], [3.65, 7.128, 14.463], [4.862, 8.316, 11.183], [1.349, 7.67, 13.17], [5.204, 9.901, 11.259], [8.86, 7.829, 13.245], [8.656, 5.58, 6.204], [4.017, 4.964, 11.908], [0.212, 9.227, 6.604], [0.129, 3.406, 11.475], [4.4, 2.756, 8.58], [9.374, 4.137, 12.251], [8.275, 7.118, 6.684], [8.759, 7.212, 9.795], [1.108, 8.804, 10.708], [4.267, 8.167, 5.241], [3.259, 9.254, 5.991], [3.869, 7.798, 8.36], [1.657, 8.867, 5.88], [5.261, 3.991, 5.994], [6.587, 1.558, 11.492], [8.217, 6.02, 10.721], [1.73, 8.703, 15.516], [4.216, 2.88, 5.369], [3.368, 8.207, 11.75], [6.093, 0.26, 12.267], [4.202, 2.129, 13.88], [3.617, 3.22, 9.929], [1.594, 2.156, 5.763], [10.28, 0.24, 6.116], [2.362, 7.375, 8.787], [4.856, 7.922, 9.618], [1.897, 10.262, 12.702], [8.092, 7.309, 8.304], [8.311, 1.637, 9.45], [0.425, 0.807, 14.595], [7.197, 3.744, 10.515], [3.715, 9.208, 7.562], [7.95, 4.704, 11.604], [8.536, 8.576, 10.672], [5.203, 6.975, 5.92], [7.004, 4.895, 12.924], [8.313, 3.641, 7.889], [5.776, 7.397, 12.109], [8.64, 9.05, 12.236], [0.012, 2.103, 7.914], [10.336, 6.941, 9.477], [4.516, 6.73, 7.36], [3.172, 1.799, 6.04], [5.078, 5.465, 5.295], [3.427, 1.845, 7.651], [1.586, 4.094, 11.492], [10.119, 3.49, 9.947], [3.462, 0.288, 5.484], [4.916, 3.97, 7.607], [5.231, 0.82, 13.563], [3.385, 2.467, 12.527], [9.313, 2.744, 8.782], [2.01, 7.356, 14.643], [0.502, 9.185, 8.222], [6.422, 9.072, 15.345], [4.323, 4.26, 21.946], [1.846, 2.505, 23.704], [4.655, 6.01, 23.758], [9.905, 2.503, 23.758], [1.846, 6.008, 23.705], [5.05, 3.456, 14.329], [9.433, 6.077, 18.394], [3.212, 9.507, 22.231], [7.095, 9.509, 23.702], [5.8, 7.756, 23.332], [0.549, 4.252, 23.334], [4.323, 0.758, 21.947], [1.795, 7.758, 21.745], [0.548, 7.754, 23.332], [2.946, 5.933, 20.118], [8.2, 9.537, 19.994], [0.551, 0.753, 23.334], [8.463, 9.506, 22.231], [0.452, 2.459, 19.645], [5.649, 6.017, 19.91], [9.575, 0.755, 21.946], [4.249, 2.519, 18.475], [7.045, 7.754, 21.745], [0.42, 5.988, 19.905], [1.846, 9.505, 23.704], [0.413, 9.538, 19.846], [7.097, 6.009, 23.705], [7.276, 1.525, 15.354], [5.425, 4.233, 18.057], [6.798, 4.243, 19.66], [3.003, 0.783, 18.08], [5.665, 2.454, 19.884], [1.506, 7.748, 19.641], [1.572, 4.267, 19.633], [3.212, 6.01, 22.231], [5.798, 0.756, 23.333], [4.654, 9.506, 23.758], [7.093, 2.505, 23.703], [4.169, 9.456, 18.379], [9.529, 9.449, 18.262], [9.906, 6.004, 23.756], [1.795, 4.257, 21.748], [8.408, 0.87, 18.056], [8.462, 2.503, 22.232], [8.462, 6.004, 22.231], [4.652, 2.51, 23.759], [8.198, 4.267, 18.23], [2.962, 4.236, 18.134], [0.164, 7.728, 18.093], [9.573, 4.252, 21.947], [8.177, 2.493, 20.068], [3.212, 2.509, 22.231], [7.045, 0.756, 21.747], [0.509, 0.415, 17.655], [5.797, 4.258, 23.334], [9.447, 2.672, 18.304], [7.043, 4.258, 21.748], [8.162, 6.04, 20.078], [1.795, 0.759, 21.746], [9.574, 7.755, 21.944], [6.818, 7.756, 19.605], [2.931, 9.542, 20.049], [2.98, 7.67, 18.241], [6.922, 0.769, 19.547], [4.073, 9.576, 16.362], [4.324, 7.758, 21.944], [9.905, 9.504, 23.758], [1.561, 0.701, 19.548], [9.274, 5.794, 16.316], [4.2, 5.932, 18.535], [5.709, 9.515, 19.69], [2.024, 0.054, 15.982], [9.116, 0.94, 15.729], [7.335, 9.887, 12.754], [2.964, 2.496, 20.071], [9.813, 10.145, 12.427], [8.143, 7.747, 18.108], [6.957, 4.082, 14.996], [0.286, 4.419, 17.988], [8.267, 7.753, 15.282], [3.484, 1.503, 15.199], [5.678, 0.381, 15.713], [9.181, 9.489, 16.215], [6.007, 6.058, 15.175], [5.4, 7.594, 17.88], [5.552, 0.876, 17.852], [1.422, 5.966, 15.224], [5.049, 5.955, 13.2], [5.025, 7.785, 15.8], [9.745, 2.772, 16.287], [0.236, 4.619, 15.964]]}, "structure_after_r2SCAN": {"cell_angstrom": [10.5, 10.5, 29.0], "elements": "Si Si O O O O Si Si O Si Si Si O O Si O O O O O Si Si Si O Si Si O O Si Si O Si O O O O O Si Si O O O O O O O O O O O Si O Si O O O Si O O O Si O O O O O O O O Si Si O O O O O O O O Hf Hf O Hf Hf O O Hf O O Hf Hf O O O Hf O O O O O O O Hf O O Hf Hf Hf Hf O O Hf Hf O O O Hf Hf O O O O O O Hf O O Hf Hf O O O O Hf O O Hf O O O Hf O Hf O Sc Sc O O O O Bi O Bi O Sc O O O O O Sc Sc O Sc", "tags": "01010001011101111101010101100000111011110001101110110101101000011001101012222211222222211221121212121111111222211221222111212212121221111122111111111111111111111111", "positions_angstrom": [[0.085, 1.847, 6.312], [0.985, 8.06, 9.273], [5.733, 1.923, 8.975], [0.39, 2.017, 12.067], [9.48, 2.924, 5.681], [9.494, 8.159, 6.252], [8.336, 3.964, 6.308], [1.927, 8.762, 12.029], [6.788, 7.422, 6.023], [3.157, 3.75, 11.388], [6.918, 2.262, 10.049], [0.543, 0.62, 12.866], [6.843, 3.628, 5.734], [3.623, 7.101, 14.316], [4.881, 8.345, 11.148], [1.322, 7.684, 13.058], [5.224, 9.934, 11.155], [8.882, 7.886, 13.088], [8.656, 5.58, 6.204], [4.035, 4.993, 11.814], [0.212, 9.227, 6.604], [0.144, 3.475, 11.421], [4.4, 2.756, 8.58], [9.395, 4.185, 12.222], [8.275, 7.118, 6.684], [8.765, 7.246, 9.778], [1.111, 8.852, 10.658], [4.267, 8.167, 5.241], [3.259, 9.254, 5.991], [3.869, 7.798, 8.36], [1.657, 8.867, 5.88], [5.261, 3.991, 5.994], [6.534, 1.66, 11.485], [8.203, 6.09, 10.736], [1.705, 8.66, 15.406], [4.216, 2.88, 5.369], [3.386, 8.244, 11.705], [6.076, 0.307, 12.179], [4.174, 2.16, 13.809], [3.596, 3.216, 9.907], [1.594, 2.156, 5.763], [10.28, 0.24, 6.116], [2.362, 7.375, 8.787], [4.874, 7.9, 9.602], [1.927, 10.293, 12.615], [8.092, 7.309, 8.304], [8.32, 1.656, 9.486], [0.481, 0.83, 14.475], [7.219, 3.801, 10.476], [3.715, 9.208, 7.562], [7.964, 4.748, 11.578], [8.539, 8.66, 10.569], [5.203, 6.975, 5.92], [7.022, 4.915, 12.901], [8.313, 3.641, 7.889], [5.792, 7.464, 12.116], [8.648, 9.135, 12.125], [0.012, 2.103, 7.914], [10.34, 6.942, 9.486], [4.516, 6.73, 7.36], [3.172, 1.799, 6.04], [5.078, 5.465, 5.295], [3.427, 1.845, 7.651], [1.584, 4.19, 11.45], [10.116, 3.551, 9.906], [3.462, 0.288, 5.484], [4.916, 3.97, 7.607], [5.158, 0.819, 13.456], [3.323, 2.521, 12.49], [9.313, 2.744, 8.782], [1.99, 7.33, 14.515], [0.502, 9.185, 8.222], [6.445, 9.044, 15.16], [4.327, 4.181, 21.661], [1.851, 2.426, 23.419], [4.66, 5.931, 23.473], [9.909, 2.423, 23.474], [1.851, 5.928, 23.42], [5.045, 3.465, 14.24], [9.454, 5.998, 18.124], [3.217, 9.428, 21.946], [7.1, 9.429, 23.418], [5.805, 7.677, 23.048], [0.553, 4.173, 23.049], [4.327, 0.679, 21.662], [1.799, 7.678, 21.46], [0.552, 7.674, 23.048], [2.967, 5.853, 19.825], [8.214, 9.462, 19.719], [0.555, 0.674, 23.049], [8.468, 9.426, 21.946], [0.465, 2.392, 19.4], [5.659, 5.929, 19.615], [9.579, 0.675, 21.661], [4.258, 2.442, 18.19], [7.05, 7.674, 21.461], [0.44, 5.904, 19.627], [1.851, 9.426, 23.419], [0.428, 9.461, 19.578], [7.101, 5.929, 23.42], [7.265, 1.506, 15.149], [5.465, 4.143, 17.752], [6.812, 4.162, 19.373], [3.004, 0.703, 17.838], [5.671, 2.388, 19.607], [1.522, 7.667, 19.354], [1.597, 4.188, 19.345], [3.216, 5.93, 21.946], [5.802, 0.677, 23.048], [4.659, 9.427, 23.473], [7.097, 2.426, 23.418], [4.187, 9.388, 18.146], [9.546, 9.377, 18.003], [9.91, 5.924, 23.471], [1.8, 4.177, 21.463], [8.404, 0.796, 17.782], [8.466, 2.424, 21.947], [8.467, 5.925, 21.946], [4.657, 2.43, 23.474], [8.215, 4.179, 17.957], [2.992, 4.156, 17.852], [0.173, 7.655, 17.83], [9.577, 4.173, 21.662], [8.191, 2.416, 19.793], [3.217, 2.429, 21.946], [7.049, 0.676, 21.462], [0.492, 0.4, 17.432], [5.802, 4.178, 23.05], [9.47, 2.586, 18.043], [7.047, 4.178, 21.463], [8.169, 5.96, 19.797], [1.8, 0.679, 21.461], [9.578, 7.676, 21.659], [6.83, 7.685, 19.322], [2.938, 9.457, 19.784], [2.999, 7.594, 17.958], [6.933, 0.699, 19.275], [4.08, 9.55, 16.131], [4.328, 7.679, 21.66], [9.909, 9.424, 23.473], [1.561, 0.635, 19.293], [9.284, 5.709, 16.067], [4.225, 5.854, 18.243], [5.726, 9.456, 19.449], [2.036, 0.037, 15.803], [9.094, 0.879, 15.472], [7.346, 9.97, 12.659], [2.981, 2.428, 19.79], [9.812, 10.236, 12.344], [8.16, 7.672, 17.835], [6.939, 4.077, 14.972], [0.305, 4.325, 17.719], [8.248, 7.707, 15.077], [3.476, 1.549, 15.141], [5.693, 0.34, 15.516], [9.204, 9.427, 15.962], [5.956, 6.022, 15.108], [5.417, 7.572, 17.664], [5.566, 0.802, 17.614], [1.43, 5.912, 15.049], [5.064, 5.944, 13.116], [5.012, 7.783, 15.602], [9.705, 2.72, 16.027], [0.234, 4.527, 15.695]]}, "run_times": ["melt and quench of 2 cells with the learned potential PET-MAD, 64 runs (164 atoms): 3,296 to 5,388 s each on 4 vCPUs (AMD EPYC).", "r²SCAN relaxation, 126 runs (164 atoms): 92 to 1,962 s each on 16 vCPUs (AMD EPYC, Intel Xeon).", "HSE06 single point, 4 runs (164 atoms): 405 to 858 s each on 16 vCPUs (AMD EPYC, Intel Xeon)."]}